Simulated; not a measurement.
{"formula": "CoGaTeO6", "space_group": "P4_2nm", "property": "piezoelectric response", "method": {"name": "r²SCAN+U (U = 2.3 eV on Co), from the Berry phases and stresses of strained cells, the Born charges and the vibrations at Γ, at 0 K", "program": "dft", "known_error": "In our tests of r²SCAN on three crystals like wurtzite, d₃₃ was 2 to 20% from the measured one, and a soft crystal's coefficients, or those whose electrons' and atoms' parts largely cancel, can be much further off."}, "notes": ["The coefficients are the independent ones of one domain, in Voigt's notation, with x along a and y in the plane of a and b. e is for a held strain, and d for a free crystal. Both change sign in the inverted crystal.", "The values leave out spin–orbit coupling.", "The remaining notes are on the crystal's structure and ground state.", "In a compound of low-spin Fe, Co or Ni without moments, the gap in r²SCAN+U can be too wide as well as too narrow."], "caution": "Some of these results are doubtful; see the notes after them.", "values": {"largest_longitudinal_e_C_per_m2": 0.15, "largest_longitudinal_d_pC_per_N": 0.5, "largest_shear_d_pC_per_N": 1.2, "size_of_hydrostatic_d_pC_per_N": 0.2, "largest_longitudinal_g_mV_m_per_N": 5.4, "largest_thickness_coupling_k2_percent": 0.1, "largest_shear_thickness_coupling_k2_percent": 0.2, "largest_clamped_film_e31f_C_per_m2": 0.21, "largest_harvesting_figure_GPa": 0.45, "e_C_per_m2": {"e15": -0.17, "e31": -0.1, "e33": 0.09}, "d_pC_per_N": {"d15": -1.2, "d31": -0.3, "d33": 0.4}, "elastic_constants_GPa": {"C11": 299, "C12": 197, "C13": 146, "C33": 511, "C44": 136, "C66": 221}}, "structure": {"cell": {"a": 4.493, "c": 8.894}, "sites": [["Co", "2a", 0, 0, 0], ["Ga", "2a", 0, 0, 0.3315], ["Te", "2a", 0, 0, 0.6656], ["O", "4c", 0.1907, 0.1907, 0.8341], ["O", "4c", 0.1948, 0.1948, 0.1637], ["O", "4c", 0.1977, 0.1977, 0.5017]], "relaxed_in": "r²SCAN+U (U = 2.3 eV on Co)", "starting_structure": "a guess, made by putting other elements into another crystal's structure, and relaxing or resizing it with learned potentials"}, "ground_state": {"method": "r²SCAN+U", "program": "dft", "energy_above_hull_meV_per_atom": 1, "magnetic_order": "none"}, "notes_on_the_results": {"notes": ["The longitudinal e is largest in size along any direction 58° from c, at −0.15 C/m². Of that, +0.07 comes from the electrons with the atoms held, and −0.22 from the atoms' shifts, to which the vibration at 585 cm⁻¹ (95% O, by kinetic energy) gives −0.18.", "A plate's most nearly longitudinal thickness vibration has a coupling k² of up to 0.1%, with the plate's normal along (x, y, z) = (0.90, 0.00, 0.44). Along it, the static permittivity with the cell held is 11.2, and the stiffness against stretching is 344 GPa. A shear thickness vibration's k² is up to 0.2%, with the normal along any direction normal to c. Its motion is along (x, y, z) = (0.00, 0.00, 1.00) if the normal lies along x, with an e of 0.17 C/m² in size and a stiffness at zero field of 136 GPa. The static permittivity along that normal is 11.4.", "In a film that its substrate holds in the plane, the transverse coefficient e₃₁,f, which is the charge on its faces for a stretch in the plane, is up to 0.21 C/m² in size, with the film's normal along (x, y, z) = (0.62, 0.62, 0.49). With that normal, e₃₁,f is +0.21 C/m² for a stretch along (x, y, z) = (−0.35, −0.35, 0.87), against −0.02 for one across that. Of the +0.21, −0.12 comes from the electrons with the atoms held, and +0.33 from the atoms' shifts, to which the vibration at 585 cm⁻¹ (95% O, by kinetic energy) gives +0.27. The harvesting figure e₃₁,f²/ε is up to 0.45 GPa, with the normal along (x, y, z) = (0.61, 0.61, 0.50), where the film's relative permittivity is 11.1.", "In size, the largest longitudinal d is 0.5 pC/N, along any direction 59° from c. The largest voltage coefficient g of a plate with electrodes on its faces, which is d over the free crystal's permittivity, both along its normal, is 5.4 mV m/N, along any direction 58° from c. The largest shear coefficient of any cut is 1.2 pC/N in size, with the field along any direction normal to c, and the shear in a plane that contains the field. The hydrostatic coefficient, which is the polarisation that an equal pressure on all sides gives, is 0.2 pC/N in size. For a field along the polar axis, in whichever sense gives the larger result, the least of the three principal strain coefficients is −0.3 pC/N. That is no further from zero than its error of 0.8 pC/N, so its sign isn't settled."]}, "run_times": {"this_property": ["r²SCAN+U DFPT Γ-point phonons, permittivity and Born charges with their ground state (18 atoms, 72 k-points, further k-points of its own for the field's response): 67 s on 16 vCPUs (AMD EPYC).", "r²SCAN+U single point with Berry-phase polarisation, 3 runs (18 atoms, 256 k-points): 24 to 37 s each on 4 vCPUs (AMD EPYC), summing to 96 s.", "r²SCAN+U single point with Berry-phase polarisation, 2 runs (18 atoms, 256 k-points): 18 to 20 s each on 16 vCPUs (AMD EPYC).", "Together these used 34 vCPU-minutes."]}}